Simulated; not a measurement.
{"formula": "VFeCo2", "space_group": "P4/mmm", "property": "magnetic ground state among collinear orders", "method": {"name": "r²SCAN", "program": "dft", "known_error": "On metals of V to Ni other than oxides and halides in our tests, it told rightly whether a magnet has a net moment or is an antiferromagnet in 82 of 96, made strong magnets' net moments 14% too large on average, and gave moments to 13 of 22 that have no magnetic order. Its competing phases and elements may have used any of our builds. Put on one zero, their energies agreed within 0.13 meV per atom in nine of ten, but about one magnetic run in fifty ended in another state."}, "notes": ["The moments are spins alone, and a site's is that within a sphere whose radius is about 0.4 of its atom's shortest bond.", "Moments that are too large can reverse the polarisation's sign, as they do in iron.", "r²SCAN puts the magnetic metals Cr, Fe and Co too low in energy beside many of their compounds, so one that has been made can seem unstable, most of all where that element is among its competing phases.", "In our tests r²SCAN made most magnetic metals' net moments too large, a few by over half. A weak moment can be several times too large, and even a large one may not be real."], "caution": "Some of these results are doubtful; see the notes after them.", "values": {"magnetic_order": "ferrimagnetic", "kind_of_order_is_decided_in_this_method": true, "net_moment_μB_per_formula_unit": 2.85, "magnetisation_T": 0.74, "site_moments_μB": {"V": -1.5, "Fe": 2.47, "Co": 1.2}, "spin_polarisation_at_fermi_level_percent": -93, "list_of_orders": [{"order": "the ground state's order (spins opposed in all of the Co–V pairs at 2.51 Å, none of the Co–Fe pairs at 2.51 Å, none of the Co–Co pairs at 2.53 Å and none of the Fe–Fe pairs at 3.58 Å)", "energy_meV_per_magnetic_atom": 0}, {"order": "spins opposed in half of the Co–V pairs at 2.51 Å, half of the Co–Fe pairs at 2.51 Å, all of the Co–Co pairs at 2.53 Å and none of the Fe–Fe pairs at 3.58 Å (0.5 μB on V)", "energy_meV_per_magnetic_atom": 89}, {"order": "spins opposed in half of the Co–V pairs at 2.51 Å, half of the Co–Fe pairs at 2.51 Å, none of the Co–Co pairs at 2.53 Å and none of the Fe–Fe pairs at 3.58 Å (0.5 μB on V)", "energy_meV_per_magnetic_atom": 103}]}, "structure": {"cell": {"a": 3.581, "c": 3.512}, "sites": [["V", "1a", 0, 0, 0], ["Fe", "1c", 0.5, 0.5, 0], ["Co", "2e", 0, 0.5, 0.5]], "relaxed_in": "r²SCAN", "starting_structure": "a calculated one from the Alexandria database"}, "ground_state": {"method": "r²SCAN", "program": "dft", "energy_above_hull_meV_per_atom": 147}, "notes_on_the_results": {"notes": ["By their coarse meshes of k-points, the list's energies can be several meV off.", "The polarisation is averaged over about 0.1 eV, and is negative since it favours the minority spin.", "Spins are opposed in all of the Co–V pairs at 2.51 Å and in none of the Co–Co pairs at 2.53 Å.", "This is the lowest state found from 12 collinear starts. The list's distances and energies, per V or Fe or Co atom, are from rougher runs with fewer k-points, on the structure relaxed from parallel spins. Some spins of a parallel start turned over by themselves, so there is no relaxed parallel state to compare with. The list leaves out further states, from +108 up."]}}